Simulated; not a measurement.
{"formula": "Ba3Ta4MoO15", "space_group": "P4/mbm", "property": "magnetic ground state among collinear orders", "method": {"name": "r²SCAN+U (U = 2.7 eV on Mo)", "program": "dft", "known_error": "On oxides and halides with a U in our tests, it told rightly whether a magnet has a net moment or is an antiferromagnet in 158 of 184, missed measured ordered moments by 0.3 μB on average, and gave an order to 10 of 11 that really have none. Its competing phases and elements may have used any of our builds. Put on one zero, their energies agreed within 0.13 meV per atom in nine of ten, but about one magnetic run in fifty ended in another state."}, "notes": ["The moments are spins alone, and a site's is that within a sphere whose radius is about 0.4 of its atom's shortest bond. That holds only a third to three quarters of a 4d or 5d ion's spin.", "A label such as O1 counts that element's sites, in the structure's order.", "The values with spin–orbit coupling rest on a further run, with no atom moved and the spins started along c. All the others leave it out."], "caution": "Some of these results are doubtful; see the notes after them.", "values": {"magnetic_order": "antiferromagnetic", "kind_of_order_is_decided_in_this_method": false, "net_moment_μB_per_formula_unit": 0.0, "site_moments_μB": {"Mo": [1.14, -1.14], "O1": [0.16, -0.16]}, "with_spin_orbit": {"sizes_of_spin_moments_μB": {"Mo": 1.14, "O": {"from": 0.0, "to": 0.16}}}, "without_it_on_the_same_k_points": {"sizes_of_spin_moments_μB": {"Mo": 1.14, "O": {"from": 0.0, "to": 0.16}}}, "list_of_orders": [{"order": "the ground state's order (spins opposed in none of the Mo–Mo pairs at 3.95 Å and all at 8.97 Å)", "energy_meV_per_magnetic_atom": -0.3}, {"order": "spins opposed in none of the Mo–Mo pairs at 3.95 Å and half at 8.97 Å", "energy_meV_per_magnetic_atom": -0.2}, {"order": "parallel spins", "energy_meV_per_magnetic_atom": 0}, {"order": "spins opposed in all of the Mo–Mo pairs at 3.95 Å and half at 8.97 Å", "energy_meV_per_magnetic_atom": 124}]}, "structure": {"cell": {"a": 12.681, "c": 3.954}, "sites": [["Ba", "2a", 0, 0, 0], ["Ba", "4g", 0.1692, 0.6692, 0], ["Ta", "8j", 0.0736, 0.2153, 0.5], ["Mo", "2c", 0, 0.5, 0.5], ["O", "2d", 0, 0.5, 0], ["O", "4h", 0.283, 0.783, 0.5], ["O", "8i", 0.0811, 0.2052, 0], ["O", "8j", 0.0089, 0.6605, 0.5], ["O", "8j", 0.0663, 0.8598, 0.5]], "relaxed_in": "r²SCAN+U (U = 2.7 eV on Mo)", "starting_structure": "a calculated one from the Open Quantum Materials Database"}, "ground_state": {"method": "r²SCAN+U", "program": "dft", "energy_above_hull_meV_per_atom": 17}, "notes_on_the_results": {"notes": ["By their coarse meshes of k-points, the list's energies can be several meV off.", "The magnetic order is undecided, since the lowest states are too close to rank with confidence. One of them has a net moment of 2.0 μB per formula unit, and the values are for another. Spins are parallel out to 7.91 Å, and opposed in all of the Mo–Mo pairs at 8.97 Å and in all at 9.80 Å. The spins form alternating (100) layers, 6.3 Å apart. The pairs that O bridges at over 140° are Mo–O–Mo at 3.95 Å (180°), all parallel.", "This is the lowest state found from seven collinear starts. The list's distances and energies, per Mo, are from rougher runs with fewer k-points, on the structure relaxed from parallel spins. With the full k-points, and relaxed only where that promised a gain, this state lies 0.3 meV per Mo below parallel spins. Relaxing this order promised next to no gain, so its structure is the one to which the parallel start relaxed. The list leaves out further states, from +161 up.", "The electrons with a U may settle in several states, and this is the lowest that a search found in this cell.", "The ground state's Fermi level lies about 1.4 eV above a gap of about 1.0 eV, with 4 electrons between them for every 46 atoms.", "The crystal comes out as a metal with its U, which suits insulators: a U favours moments, and an order of charges or orbitals that would open a gap can be missed."]}}